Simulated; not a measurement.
{"material": "Hf₃Si₂ on GaSb(110)", "family": "semiconductors under one contact", "design": {"semiconductor": "GaSb", "face": "(110)", "contact": "Hf3Si2"}, "name": "Hf₃Si₂ on GaSb(110)", "semiconductor": "GaSb", "semiconductor_face": "(110)", "contact": "Hf3Si2", "contact_structure": "U₃Si₂ type", "contact_space_group": "P4/mbm", "spin": "none, so any magnetic order is left out", "terminating_element": null, "segregated_element": null, "method": "Periodic cells of alternating semiconductor and contact, each with two interfaces and its own orientation of the contact, which takes the strain. The learned potential PET-MAD chose each cell's endings and arrangement. Our DFT code then relaxed all but the semiconductor's middle in r²SCAN (PAW, 480 eV). A barrier joins r²SCAN's Fermi level to the bulk's HSE06 band edges through the electrostatic potential in that middle, with spin–orbit coupling in the valence edge. It and the interface energy are means of the cell's two interfaces. The interface energy is against the bulk semiconductor and the strained contact, whose strain energy is the learned potential's, at the chemical potentials given, which are in the middle of any range that is left free, and against the pure element for any added atoms. That with no reservoir has each cell at the potentials that favour it least, of those that the two crystals allow. A relaxation has settled once its forces are under 0.12 eV/Å and the next step promises under 0.03 eV, or once they are under 0.35 eV/Å and two steps have gained under 0.03 eV.", "check_against_measurements": {"summary": "The calculated electron barriers were compared with 84 published values, for cleanly laid metals and a few silicides on 16 semiconductors, and their difference between two semiconductors under one contact was 0.42 eV off (root mean square), or 0.38 eV without two partly finished cases. Diamond, SiC, GaN and ZnO were then set aside, as their barriers had been 0.6 to 1.2 eV off in separate checks of changing the contact, and on the other eleven it was 0.30 eV off, against 0.58 eV for predicting none, with barriers that were 0.16 eV too low on average, and nearly 0.4 eV on ZnS, ZnTe and CdTe. The difference between two contacts on one III–V crystal was worse than predicting none, and so was that between two nitrides or other such compounds on Si or Ge. On Ge, counting a later comparison, six of the seven contacts that were calculated under 0.35 eV measure 0.49 to 0.60. The ordered alloys, InAs, GaSb, AlSb, AlP, BP, BAs, BeTe, CdSe, the polar faces of CdS, compound contacts on any of these but Si and Ge, hole barriers, interface energies and the effect of changing the face are unchecked.", "properties": {"electron barrier": {"bar": "missed, with an error in a change of 0.42 eV, against a bar of 0.40 and 1.50 for predicting no change, once two partly finished cases are counted", "least_change_taken_as_resolved": "0.45 eV"}}, "failed": {"a barrier's change between two contacts on one III–V crystal": "an error in a change of 0.22 eV, against a bar of 0.40 and 0.17 for predicting no change", "a barrier's change between two nitrides or other such compounds on Si or Ge": "an error in a change of 0.36 eV, against a bar of 0.40 and 0.26 for predicting no change"}}, "notes": ["every interface is clean and at 0 K; the search lets the outer 3 to 4 Å of each crystal mix, which for a reactive metal can take up most or all of the contact, as that may be only 11 Å thick", "the search is short and can miss the lowest arrangement, and the barriers have no image lowering or band bending", "the k-mesh is shifted to leave out the zone's centre, so states at a band's very edge aren't sampled; a negative barrier means that the Fermi level lies in the band, and its size is rough", "VASP supplied the band edges' small steps from the k-mesh to the true extrema, and the spin–orbit shift"], "caution": "Some of these results are doubtful; see the notes after them.", "electron_barrier_eV": 0.36, "hole_barrier_eV": 0.18, "hse06_band_gap_eV": 0.54, "interface_energy_J_per_m2": 0.94, "interface_energy_with_no_reservoir_J_per_m2": 1.53, "values_are": "means over the cells", "cells_without_a_result": 0, "barrier_standard_error_eV": 0.11, "barrier_standard_error_is": "from these cells' scatter", "chemical_potentials_against_the_elements_eV": {"Ga": -0.23, "Sb": -0.23, "Hf": -0.7, "Si": -1.05}, "cells": [{"contact_face": "(110)", "contact_strains_percent": [1.1, -3.3], "area_angstrom2": 106.4, "formula": "Ga55Hf64Sb52Si36", "electron_barrier_eV": 0.47, "hole_barrier_eV": 0.07, "interface_energy_J_per_m2": 1.01, "k_mesh": [4, 4, 1], "largest_force_eV_per_angstrom": 0.106, "relaxation_settled": true, "thickest_mixed_layer_angstrom": 1.5, "contact_atoms": 100, "contact_atoms_over_3.6_angstrom_from_the_semiconductors": 71, "structure_from_the_learned_potential": {"lattice_angstrom": [[8.672, 6.132, 0.0], [-8.672, 6.132, 0.0], [-0.93, -2.628, 45.112]], "species": ["Hf", "Hf", "Hf", "Si", "Si", "Hf", "Hf", "Hf", "Si", "Si", "Si", "Si", "Si", "Si", "Si", "Hf", "Hf", "Hf", "Hf", "Hf", "Hf", "Hf", "Hf", "Hf", "Hf", "Hf", "Hf", "Ga", "Sb", "Sb", "Ga", "Ga", "Ga", "Sb", "Sb", "Ga", "Ga", "Hf", "Sb", "Ga", "Sb", "Ga", "Sb", "Sb", "Ga", "Sb", "Ga", "Ga", "Ga", "Sb", "Sb", "Sb", "Ga", "Ga", "Sb", "Sb", "Ga", "Sb", "Ga", "Sb", "Ga", "Sb", "Sb", "Sb", "Sb", "Ga", "Ga", "Ga", "Ga", "Sb", "Sb", "Sb", "Sb", "Ga", "Ga", "Ga", "Ga", "Sb", "Sb", "Sb", "Sb", "Ga", "Ga", "Ga", "Ga", "Sb", "Sb", "Sb", "Sb", "Ga", "Ga", "Ga", "Ga", "Sb", "Sb", "Sb", "Sb", "Ga", "Ga", "Ga", "Ga", "Sb", "Sb", "Sb", "Sb", "Ga", "Ga", "Ga", "Ga", "Sb", "Sb", "Ga", "Sb", "Ga", "Ga", "Ga", "Sb", "Ga", "Ga", "Ga", "Sb", "Sb", "Sb", "Ga", "Sb", "Sb", "Sb", "Sb", "Ga", "Ga", "Ga", "Sb", "Ga", "Ga", "Ga", "Hf", "Hf", "Hf", "Hf", "Hf", "Hf", "Hf", "Hf", "Hf", "Si", "Si", "Si", "Si", "Si", "Si", "Si", "Si", "Si", "Hf", "Hf", "Hf", "Hf", "Hf", "Hf", "Si", "Si", "Si", "Hf", "Hf", "Hf", "Hf", "Hf", "Hf", "Hf", "Hf", "Hf", "Hf", "Hf", "Hf", "Si", "Si", "Si", "Si", "Si", "Si", "Si", "Si", "Si", "Hf", "Hf", "Hf", "Hf", "Hf", "Hf", "Si", "Si", "Si", "Hf", "Hf", "Hf", "Hf", "Hf", "Hf", "Hf", "Hf", "Hf", "Hf", "Hf", "Hf", "Si", "Si", "Si"], "cartesian_positions_angstrom": [[4.905, 6.975, -18.731], [-1.754, 3.726, -18.716], [-0.914, 11.132, -18.678], [5.16, 4.297, -18.69], [-4.932, 8.385, -18.677], [-4.642, 5.699, -18.667], [1.111, 1.686, -18.654], [2.035, 9.041, -18.633], [-1.997, 6.403, -18.639], [-0.593, 8.428, -18.635], [0.848, 4.388, -18.63], [2.274, 6.365, -18.609], [-7.146, 5.374, -17.515], [-4.083, 3.216, -17.423], [-1.405, 1.349, -17.423], [3.036, 4.27, -17.016], [-2.794, 8.43, -17.006], [0.144, 6.45, -16.786], [5.852, 5.443, -16.198], [-2.746, 5.333, -16.196], [0.078, 3.358, -16.191], [-5.568, 7.202, -16.164], [-0.069, 9.611, -16.146], [3.238, 7.271, -16.125], [-5.792, 4.126, -15.706], [0.139, 0.361, -15.582], [-2.675, 2.325, -15.158], [-1.569, 7.591, -14.577], [-4.22, 9.262, -14.545], [1.809, 5.209, -14.504], [1.149, 8.125, -14.271], [1.647, 2.386, -14.123], [-1.029, 4.838, -14.047], [-1.498, 10.772, -13.749], [-4.024, 4.954, -13.657], [1.34, 10.931, -13.631], [3.65, 8.506, -13.609], [4.438, 5.824, -13.198], [-2.144, 1.545, -12.192], [-0.249, 5.835, -11.882], [-2.069, 7.731, -11.847], [-8.586, 6.152, -11.83], [2.112, 7.372, -11.726], [2.165, 1.63, -11.669], [-4.271, 6.374, -11.483], [4.36, 4.803, -10.137], [-2.194, 2.952, -9.878], [-2.227, 9.353, -9.754], [2.131, 9.163, -9.72], [0.006, 10.744, -9.695], [-0.033, 4.514, -9.642], [-4.341, 4.529, -9.64], [2.276, 3.253, -9.626], [4.354, 6.07, -7.72], [-2.189, 7.716, -7.624], [6.49, 7.652, -7.618], [0.014, 0.041, -7.566], [-6.465, 7.691, -7.574], [-0.038, 6.16, -7.571], [2.177, 7.622, -7.561], [-4.318, 6.139, -7.545], [-4.336, 4.599, -5.42], [0.0, 10.731, -5.42], [0.0, 4.599, -5.42], [4.336, 4.599, -5.42], [-2.168, 9.198, -5.42], [2.168, 3.066, -5.42], [2.168, 9.198, -5.42], [-2.168, 3.066, -5.42], [-2.168, 7.665, -3.252], [2.168, 1.533, -3.252], [2.168, 7.665, -3.252], [-2.168, 1.533, -3.252], [0.0, 0.0, -3.252], [4.336, 6.132, -3.252], [-4.336, 6.132, -3.252], [0.0, 6.132, -3.252], [0.0, 10.731, -1.084], [4.336, 4.599, -1.084], [-4.336, 4.599, -1.084], [0.0, 4.599, -1.084], [2.168, 3.066, -1.084], [-2.168, 3.066, -1.084], [-2.168, 9.198, -1.084], [2.168, 9.198, -1.084], [2.168, 1.533, 1.084], [-2.168, 1.533, 1.084], [-2.168, 7.665, 1.084], [2.168, 7.665, 1.084], [4.336, 6.132, 1.084], [0.0, 6.132, 1.084], [-8.672, 6.132, 1.084], [-4.336, 6.132, 1.084], [4.336, 4.599, 3.252], [0.0, 4.599, 3.252], [0.0, 10.731, 3.252], [-4.336, 4.599, 3.252], [-2.168, 3.066, 3.252], [2.168, 9.198, 3.252], [2.168, 3.066, 3.252], [-2.168, 9.198, 3.252], [-2.168, 1.533, 5.42], [2.168, 7.665, 5.42], [2.168, 1.533, 5.42], [-2.168, 7.665, 5.42], [0.0, 6.132, 5.42], [-4.336, 6.132, 5.42], [4.336, 6.132, 5.42], [0.0, 0.0, 5.42], [0.018, 10.633, 7.485], [-4.401, 4.531, 7.512], [-2.164, 3.136, 7.54], [0.048, 4.58, 7.55], [-2.251, 9.266, 7.582], [2.234, 3.085, 7.618], [2.169, 9.051, 7.674], [4.319, 4.72, 7.738], [-0.042, 0.064, 9.444], [0.152, 6.268, 9.563], [-4.355, 6.076, 9.639], [-2.156, 7.559, 9.659], [-2.146, 1.62, 9.676], [2.117, 1.548, 9.861], [4.265, 6.318, 9.984], [2.139, 7.909, 10.035], [0.24, 11.271, 11.819], [0.096, 4.89, 11.894], [-4.307, 4.551, 11.924], [-1.707, 2.832, 11.986], [-2.725, 7.274, 12.226], [1.067, 2.33, 12.41], [4.784, 5.738, 12.619], [-5.292, 7.172, 12.643], [-1.017, 9.711, 13.574], [2.125, 7.777, 13.654], [7.637, 6.721, 13.887], [2.086, 10.785, 13.885], [4.903, 8.667, 13.938], [2.195, 4.804, 13.952], [-3.798, 9.109, 13.992], [-0.643, 6.864, 13.982], [-0.816, 3.707, 14.665], [-3.649, 5.871, 14.668], [2.071, 1.716, 14.868], [0.632, 8.889, 15.332], [3.643, 6.703, 15.363], [6.315, 4.841, 15.357], [-2.972, 3.775, 16.358], [-1.512, 5.774, 16.386], [-5.83, 5.775, 16.422], [-0.107, 1.718, 16.44], [1.31, 3.756, 16.448], [-4.409, 7.817, 16.46], [0.19, 11.31, 16.463], [3.091, 9.221, 16.479], [1.112, 6.44, 16.496], [-1.807, 8.472, 16.52], [5.975, 7.226, 16.565], [3.944, 4.347, 16.599], [0.643, 8.871, 17.75], [6.438, 4.764, 17.765], [3.522, 6.822, 17.77], [-0.833, 3.749, 18.168], [-3.677, 5.785, 18.158], [2.081, 1.7, 18.178], [-3.703, 2.751, 18.964], [-6.576, 4.773, 18.954], [-0.794, 0.686, 18.972], [-0.808, 6.806, 18.956], [-3.685, 8.834, 18.983], [2.05, 4.772, 18.981], [2.081, 7.845, 19.765], [-0.798, 9.879, 19.765], [4.977, 5.795, 19.763], [-2.251, 4.774, 20.228], [-5.136, 6.806, 20.222], [0.632, 2.729, 20.224], [-0.073, 7.85, 21.47], [-2.962, 9.894, 21.466], [2.816, 5.806, 21.469], [4.242, 7.825, 21.466], [1.357, 9.871, 21.468], [7.138, 5.781, 21.466], [0.195, 5.167, 21.463], [-2.694, 7.207, 21.465], [3.084, 3.118, 21.459], [-1.81, 2.334, 21.458], [-4.694, 4.377, 21.463], [-7.587, 6.424, 21.459], [-2.243, 4.768, 22.686], [-5.144, 6.811, 22.684], [0.636, 2.731, 22.684], [4.976, 5.794, 23.178], [2.087, 7.838, 23.188], [-0.806, 9.883, 23.182], [2.069, 4.768, 23.961], [-0.804, 6.807, 23.961], [-3.702, 8.849, 23.943], [-3.689, 2.731, 23.956], [-6.589, 4.77, 23.951], [-0.803, 0.698, 23.954], [-0.796, 3.764, 24.738], [-3.689, 5.782, 24.72], [2.072, 1.703, 24.725], [3.534, 6.794, 25.204], [0.63, 8.858, 25.201], [6.426, 4.788, 25.2]]}, "structure_relaxed_in_r2scan": {"lattice_angstrom": [[8.672, 6.132, 0.0], [-8.672, 6.132, 0.0], [-0.936, -2.642, 45.137]], "species": ["Hf", "Hf", "Hf", "Si", "Si", "Hf", "Hf", "Hf", "Si", "Si", "Si", "Si", "Si", "Si", "Si", "Hf", "Hf", "Hf", "Hf", "Hf", "Hf", "Hf", "Hf", "Hf", "Hf", "Hf", "Hf", "Ga", "Sb", "Sb", "Ga", "Ga", "Ga", "Sb", "Sb", "Ga", "Ga", "Hf", "Sb", "Ga", "Sb", "Ga", "Sb", "Sb", "Ga", "Sb", "Ga", "Ga", "Ga", "Sb", "Sb", "Sb", "Ga", "Ga", "Sb", "Sb", "Ga", "Sb", "Ga", "Sb", "Ga", "Sb", "Sb", "Sb", "Sb", "Ga", "Ga", "Ga", "Ga", "Sb", "Sb", "Sb", "Sb", "Ga", "Ga", "Ga", "Ga", "Sb", "Sb", "Sb", "Sb", "Ga", "Ga", "Ga", "Ga", "Sb", "Sb", "Sb", "Sb", "Ga", "Ga", "Ga", "Ga", "Sb", "Sb", "Sb", "Sb", "Ga", "Ga", "Ga", "Ga", "Sb", "Sb", "Sb", "Sb", "Ga", "Ga", "Ga", "Ga", "Sb", "Sb", "Ga", "Sb", "Ga", "Ga", "Ga", "Sb", "Ga", "Ga", "Ga", "Sb", "Sb", "Sb", "Ga", "Sb", "Sb", "Sb", "Sb", "Ga", "Ga", "Ga", "Sb", "Ga", "Ga", "Ga", "Hf", "Hf", "Hf", "Hf", "Hf", "Hf", "Hf", "Hf", "Hf", "Si", "Si", "Si", "Si", "Si", "Si", "Si", "Si", "Si", "Hf", "Hf", "Hf", "Hf", "Hf", "Hf", "Si", "Si", "Si", "Hf", "Hf", "Hf", "Hf", "Hf", "Hf", "Hf", "Hf", "Hf", "Hf", "Hf", "Hf", "Si", "Si", "Si", "Si", "Si", "Si", "Si", "Si", "Si", "Hf", "Hf", "Hf", "Hf", "Hf", "Hf", "Si", "Si", "Si", "Hf", "Hf", "Hf", "Hf", "Hf", "Hf", "Hf", "Hf", "Hf", "Hf", "Hf", "Hf", "Si", "Si", "Si"], "cartesian_positions_angstrom": [[4.906, 6.996, -18.713], [-1.74, 3.742, -18.713], [-0.892, 11.14, -18.668], [5.177, 4.315, -18.692], [-4.919, 8.411, -18.684], [-4.638, 5.726, -18.646], [1.117, 1.7, -18.654], [2.049, 9.068, -18.647], [-1.999, 6.412, -18.638], [-0.576, 8.447, -18.657], [0.86, 4.396, -18.655], [2.282, 6.385, -18.645], [-7.134, 5.394, -17.493], [-4.086, 3.246, -17.43], [-1.392, 1.351, -17.435], [3.051, 4.302, -17.021], [-2.769, 8.447, -16.995], [0.154, 6.464, -16.802], [5.868, 5.439, -16.209], [-2.724, 5.343, -16.196], [0.091, 3.375, -16.223], [-5.593, 7.276, -16.202], [-0.023, 9.576, -16.181], [3.197, 7.331, -16.189], [-5.741, 4.184, -15.675], [0.107, 0.375, -15.572], [-2.664, 2.32, -15.188], [-1.586, 7.555, -14.583], [-4.273, 9.295, -14.569], [1.824, 5.253, -14.548], [1.136, 8.195, -14.201], [1.587, 2.375, -14.119], [-0.998, 4.764, -14.014], [-1.488, 10.685, -13.764], [-3.936, 4.861, -13.607], [1.348, 11.009, -13.632], [3.662, 8.411, -13.635], [4.438, 5.732, -13.119], [-2.149, 1.541, -12.225], [-0.313, 5.767, -11.838], [-2.084, 7.708, -11.834], [-8.609, 6.175, -11.818], [2.059, 7.331, -11.718], [2.151, 1.642, -11.665], [-4.29, 6.362, -11.484], [4.368, 4.81, -10.112], [-2.21, 2.924, -9.873], [-2.228, 9.336, -9.743], [2.12, 9.149, -9.735], [0.004, 10.736, -9.702], [-0.048, 4.482, -9.602], [-4.352, 4.518, -9.642], [2.276, 3.246, -9.61], [4.347, 6.078, -7.697], [-2.194, 7.708, -7.618], [6.488, 7.644, -7.614], [0.02, 0.039, -7.569], [-6.462, 7.684, -7.569], [-0.043, 6.161, -7.561], [2.17, 7.628, -7.566], [-4.322, 6.129, -7.543], [-4.336, 4.599, -5.42], [0.0, 10.731, -5.42], [0.0, 4.599, -5.42], [4.336, 4.599, -5.42], [-2.168, 9.198, -5.42], [2.168, 3.066, -5.42], [2.168, 9.198, -5.42], [-2.168, 3.066, -5.42], [-2.168, 7.665, -3.252], [2.168, 1.533, -3.252], [2.168, 7.665, -3.252], [-2.168, 1.533, -3.252], [0.0, 0.0, -3.252], [4.336, 6.132, -3.252], [-4.336, 6.132, -3.252], [0.0, 6.132, -3.252], [0.0, 10.731, -1.084], [4.336, 4.599, -1.084], [-4.336, 4.599, -1.084], [0.0, 4.599, -1.084], [2.168, 3.066, -1.084], [-2.168, 3.066, -1.084], [-2.168, 9.198, -1.084], [2.168, 9.198, -1.084], [2.168, 1.533, 1.084], [-2.168, 1.533, 1.084], [-2.168, 7.665, 1.084], [2.168, 7.665, 1.084], [4.336, 6.132, 1.084], [0.0, 6.132, 1.084], [-8.672, 6.132, 1.084], [-4.336, 6.132, 1.084], [4.336, 4.599, 3.252], [0.0, 4.599, 3.252], [0.0, 10.731, 3.252], [-4.336, 4.599, 3.252], [-2.168, 3.066, 3.252], [2.168, 9.198, 3.252], [2.168, 3.066, 3.252], [-2.168, 9.198, 3.252], [-2.168, 1.533, 5.42], [2.168, 7.665, 5.42], [2.168, 1.533, 5.42], [-2.168, 7.665, 5.42], [0.0, 6.132, 5.42], [-4.336, 6.132, 5.42], [4.336, 6.132, 5.42], [0.0, 0.0, 5.42], [0.018, 10.612, 7.475], [-4.413, 4.504, 7.485], [-2.161, 3.13, 7.525], [0.048, 4.564, 7.541], [-2.264, 9.268, 7.58], [2.241, 3.078, 7.621], [2.16, 9.03, 7.662], [4.315, 4.734, 7.739], [-0.059, 0.032, 9.428], [0.124, 6.269, 9.526], [-4.38, 6.041, 9.596], [-2.204, 7.551, 9.665], [-2.142, 1.621, 9.66], [2.111, 1.534, 9.88], [4.262, 6.344, 9.968], [2.105, 7.918, 10.037], [0.247, 11.341, 11.857], [0.096, 4.938, 11.922], [-4.32, 4.519, 11.917], [-1.772, 2.836, 11.989], [-2.732, 7.177, 12.222], [1.001, 2.364, 12.437], [4.807, 5.732, 12.596], [-5.315, 7.208, 12.596], [-0.992, 9.74, 13.678], [2.132, 7.781, 13.687], [7.641, 6.732, 13.937], [2.089, 10.778, 13.917], [4.902, 8.693, 13.971], [2.207, 4.811, 13.955], [-3.742, 9.096, 14.01], [-0.642, 6.904, 13.99], [-0.806, 3.696, 14.613], [-3.643, 5.864, 14.622], [2.082, 1.71, 14.85], [0.658, 8.883, 15.36], [3.654, 6.698, 15.357], [6.305, 4.859, 15.373], [-2.963, 3.779, 16.342], [-1.504, 5.795, 16.37], [-5.831, 5.776, 16.425], [-0.1, 1.717, 16.429], [1.322, 3.767, 16.414], [-4.392, 7.825, 16.437], [0.203, 11.312, 16.466], [3.109, 9.236, 16.492], [1.11, 6.438, 16.499], [-1.792, 8.478, 16.516], [5.982, 7.239, 16.564], [3.95, 4.346, 16.578], [0.653, 8.873, 17.759], [6.438, 4.773, 17.765], [3.522, 6.823, 17.771], [-0.815, 3.762, 18.145], [-3.669, 5.792, 18.131], [2.087, 1.709, 18.159], [-3.691, 2.752, 18.981], [-6.566, 4.784, 18.976], [-0.794, 0.699, 18.988], [-0.809, 6.811, 18.975], [-3.685, 8.844, 18.993], [2.07, 4.769, 18.991], [2.087, 7.848, 19.771], [-0.792, 9.882, 19.76], [4.98, 5.797, 19.763], [-2.247, 4.779, 20.214], [-5.13, 6.807, 20.213], [0.639, 2.736, 20.212], [-0.07, 7.845, 21.476], [-2.965, 9.889, 21.476], [2.817, 5.801, 21.478], [4.25, 7.837, 21.477], [1.362, 9.883, 21.474], [7.144, 5.792, 21.473], [0.191, 5.164, 21.46], [-2.694, 7.203, 21.467], [3.082, 3.116, 21.46], [-1.797, 2.34, 21.459], [-4.684, 4.385, 21.464], [-7.577, 6.439, 21.459], [-2.239, 4.772, 22.702], [-5.142, 6.815, 22.699], [0.642, 2.738, 22.699], [4.979, 5.798, 23.199], [2.091, 7.846, 23.192], [-0.8, 9.88, 23.186], [2.076, 4.775, 23.967], [-0.8, 6.81, 23.964], [-3.688, 8.853, 23.958], [-3.685, 2.736, 23.97], [-6.583, 4.774, 23.955], [-0.798, 0.698, 23.956], [-0.798, 3.766, 24.755], [-3.687, 5.784, 24.728], [2.08, 1.706, 24.738], [3.529, 6.817, 25.22], [0.64, 8.866, 25.212], [6.435, 4.778, 25.206]]}}, {"contact_face": "(100)", "contact_strains_percent": [6.5, -2.6], "area_angstrom2": 106.4, "formula": "Ga48Hf44Sb47Si22", "electron_barrier_eV": 0.25, "hole_barrier_eV": 0.29, "interface_energy_J_per_m2": 0.87, "rough_electron_barriers_at_the_semiconductors_upper_and_lower_faces_from_the_field_in_its_middle_eV": [0.32, 0.18], "k_mesh": [4, 2, 1], "largest_force_eV_per_angstrom": 0.111, "relaxation_settled": true, "thickest_mixed_layer_angstrom": 1.5, "contact_atoms": 66, "contact_atoms_over_3.6_angstrom_from_the_semiconductors": 31, "structure_from_the_learned_potential": {"lattice_angstrom": [[4.336, 6.132, 0.0], [-13.008, 6.132, 0.0], [5.445, -2.902, 36.624]], "species": ["Si", "Si", "Si", "Si", "Hf", "Hf", "Hf", "Hf", "Si", "Si", "Si", "Ga", "Hf", "Hf", "Hf", "Hf", "Hf", "Hf", "Hf", "Hf", "Ga", "Ga", "Sb", "Sb", "Ga", "Sb", "Ga", "Sb", "Ga", "Sb", "Sb", "Sb", "Ga", "Ga", "Sb", "Ga", "Sb", "Ga", "Sb", "Ga", "Ga", "Sb", "Sb", "Sb", "Sb", "Sb", "Ga", "Ga", "Ga", "Ga", "Sb", "Sb", "Sb", "Sb", "Ga", "Ga", "Ga", "Ga", "Sb", "Sb", "Sb", "Sb", "Ga", "Ga", "Ga", "Ga", "Sb", "Sb", "Sb", "Sb", "Ga", "Ga", "Ga", "Ga", "Sb", "Sb", "Sb", "Sb", "Ga", "Ga", "Ga", "Ga", "Sb", "Sb", "Sb", "Sb", "Ga", "Ga", "Ga", "Ga", "Ga", "Sb", "Ga", "Sb", "Ga", "Sb", "Sb", "Ga", "Ga", "Sb", "Ga", "Ga", "Sb", "Sb", "Ga", "Sb", "Sb", "Sb", "Ga", "Sb", "Sb", "Ga", "Ga", "Hf", "Hf", "Hf", "Hf", "Hf", "Hf", "Hf", "Hf", "Ga", "Si", "Si", "Si", "Hf", "Hf", "Hf", "Hf", "Si", "Si", "Si", "Si", "Hf", "Hf", "Hf", "Hf", "Hf", "Hf", "Hf", "Hf", "Si", "Si", "Si", "Si", "Hf", "Hf", "Hf", "Hf", "Si", "Si", "Si", "Si", "Hf", "Hf", "Hf", "Hf", "Hf", "Hf", "Hf", "Hf"], "cartesian_positions_angstrom": [[-8.754, 8.139, -15.558], [-1.183, 6.554, -15.558], [-6.584, 11.173, -15.544], [-3.34, 3.514, -15.546], [-1.289, 1.799, -14.721], [-6.718, 6.45, -14.634], [0.854, 4.881, -14.645], [-4.551, 9.505, -14.615], [-2.551, 7.86, -13.949], [-12.31, 6.231, -13.93], [-10.096, 9.31, -13.882], [-4.69, 4.697, -13.743], [0.178, 7.892, -13.612], [-9.594, 6.486, -13.567], [-1.98, 4.836, -13.566], [-7.448, 9.502, -13.544], [0.808, 2.437, -12.509], [3.044, 5.455, -12.432], [-4.618, 7.072, -12.407], [-6.822, 4.108, -12.251], [-5.245, 10.135, -12.06], [0.312, 5.378, -12.067], [-1.986, 2.13, -11.838], [-7.448, 7.035, -11.745], [-11.41, 5.986, -11.536], [-1.805, 7.28, -11.475], [-10.856, 8.86, -10.12], [-4.429, 4.96, -10.019], [-6.614, 8.948, -9.91], [-8.672, 10.703, -9.848], [-8.655, 4.3, -9.604], [0.137, 4.575, -9.586], [-2.264, 3.45, -9.586], [-6.308, 3.07, -9.556], [-10.811, 7.696, -7.668], [-8.646, 12.277, -7.631], [-2.141, 1.621, -7.627], [-4.415, 6.127, -7.615], [-6.567, 7.637, -7.587], [-8.713, 6.118, -7.59], [0.089, 6.2, -7.506], [-2.144, 7.595, -7.51], [-8.672, 4.599, -5.42], [-4.336, 4.599, -5.42], [-8.672, 10.731, -5.42], [0.0, 4.599, -5.42], [-6.504, 9.198, -5.42], [-6.504, 3.066, -5.42], [-10.84, 9.198, -5.42], [-2.168, 3.066, -5.42], [-6.504, 7.665, -3.252], [-2.168, 7.665, -3.252], [-10.84, 7.665, -3.252], [-2.168, 1.533, -3.252], [-8.672, 6.132, -3.252], [-4.336, 6.132, -3.252], [0.0, 0.0, -3.252], [0.0, 6.132, -3.252], [-8.672, 4.599, -1.084], [-4.336, 4.599, -1.084], [-8.672, 10.731, -1.084], [0.0, 4.599, -1.084], [-6.504, 9.198, -1.084], [-6.504, 3.066, -1.084], [-10.84, 9.198, -1.084], [-2.168, 3.066, -1.084], [-6.504, 7.665, 1.084], [-2.168, 7.665, 1.084], [-10.84, 7.665, 1.084], [-2.168, 1.533, 1.084], [-8.672, 6.132, 1.084], [-4.336, 6.132, 1.084], [-13.008, 6.132, 1.084], [0.0, 6.132, 1.084], [-8.672, 4.599, 3.252], [-4.336, 4.599, 3.252], [-8.672, 10.731, 3.252], [0.0, 4.599, 3.252], [-6.504, 9.198, 3.252], [-6.504, 3.066, 3.252], [2.168, 3.066, 3.252], [-2.168, 3.066, 3.252], [-6.504, 7.665, 5.42], [-2.168, 7.665, 5.42], [-10.84, 7.665, 5.42], [-2.168, 1.533, 5.42], [-8.672, 6.132, 5.42], [-4.336, 6.132, 5.42], [-13.008, 6.132, 5.42], [0.0, 6.132, 5.42], [-6.429, 3.161, 7.466], [-4.271, 4.616, 7.517], [-6.592, 9.299, 7.544], [-8.665, 4.549, 7.552], [-2.111, 3.064, 7.602], [-8.772, 10.768, 7.608], [0.064, 4.553, 7.693], [-10.822, 9.043, 7.754], [-4.401, 6.457, 9.353], [-2.056, 7.69, 9.521], [-8.695, 6.037, 9.703], [-0.176, 0.118, 9.74], [-6.642, 7.784, 9.761], [-2.402, 1.684, 9.879], [-0.03, 5.948, 9.99], [-10.835, 7.547, 10.099], [-9.346, 10.534, 11.701], [-3.979, 5.626, 11.782], [-1.606, 8.899, 11.815], [-8.185, 4.52, 11.975], [-0.521, 3.07, 12.17], [1.379, 6.112, 12.313], [-6.098, 7.617, 12.398], [-8.857, 7.622, 12.592], [-3.313, 2.876, 12.774], [-1.271, 5.899, 12.797], [-6.623, 10.479, 12.824], [-3.826, 8.054, 13.839], [-0.614, 0.483, 13.864], [-5.999, 5.003, 13.862], [1.613, 3.586, 13.899], [-10.902, 6.789, 14.039], [-1.143, 8.257, 14.217], [-8.718, 9.802, 14.32], [-3.289, 5.163, 14.368], [-6.718, 8.116, 14.937], [0.888, 6.599, 14.966], [-8.859, 5.07, 14.934], [-1.284, 3.535, 15.037], [0.756, 1.836, 15.853], [-6.859, 3.346, 15.848], [2.92, 4.932, 15.881], [-4.682, 6.433, 15.87], [-4.143, 3.464, 16.26], [-9.556, 8.085, 16.24], [-1.956, 6.565, 16.255], [-7.366, 11.17, 16.21], [-1.42, 1.213, 17.289], [-6.855, 5.792, 17.243], [0.745, 4.27, 17.287], [-4.685, 8.86, 17.258], [-1.942, 4.109, 17.646], [-7.365, 8.711, 17.599], [0.238, 7.166, 17.634], [-9.526, 5.635, 17.586], [-11.579, 7.354, 18.471], [-3.998, 5.817, 18.468], [-9.412, 10.423, 18.478], [-1.823, 8.879, 18.466], [-0.617, 2.939, 19.356], [-6.049, 7.527, 19.311], [1.555, 6.0, 19.35], [-8.205, 4.455, 19.301], [-3.298, 2.778, 19.699], [-8.725, 7.359, 19.66], [-1.126, 5.845, 19.69], [-6.554, 10.432, 19.666], [-0.595, 0.494, 20.719], [-6.019, 5.083, 20.696], [1.559, 3.549, 20.738], [-3.857, 8.133, 20.684]]}, "structure_relaxed_in_r2scan": {"lattice_angstrom": [[4.336, 6.132, 0.0], [-13.008, 6.132, 0.0], [5.472, -2.907, 36.622]], "species": ["Si", "Si", "Si", "Si", "Hf", "Hf", "Hf", "Hf", "Si", "Si", "Si", "Ga", "Hf", "Hf", "Hf", "Hf", "Hf", "Hf", "Hf", "Hf", "Ga", "Ga", "Sb", "Sb", "Ga", "Sb", "Ga", "Sb", "Ga", "Sb", "Sb", "Sb", "Ga", "Ga", "Sb", "Ga", "Sb", "Ga", "Sb", "Ga", "Ga", "Sb", "Sb", "Sb", "Sb", "Sb", "Ga", "Ga", "Ga", "Ga", "Sb", "Sb", "Sb", "Sb", "Ga", "Ga", "Ga", "Ga", "Sb", "Sb", "Sb", "Sb", "Ga", "Ga", "Ga", "Ga", "Sb", "Sb", "Sb", "Sb", "Ga", "Ga", "Ga", "Ga", "Sb", "Sb", "Sb", "Sb", "Ga", "Ga", "Ga", "Ga", "Sb", "Sb", "Sb", "Sb", "Ga", "Ga", "Ga", "Ga", "Ga", "Sb", "Ga", "Sb", "Ga", "Sb", "Sb", "Ga", "Ga", "Sb", "Ga", "Ga", "Sb", "Sb", "Ga", "Sb", "Sb", "Sb", "Ga", "Sb", "Sb", "Ga", "Ga", "Hf", "Hf", "Hf", "Hf", "Hf", "Hf", "Hf", "Hf", "Ga", "Si", "Si", "Si", "Hf", "Hf", "Hf", "Hf", "Si", "Si", "Si", "Si", "Hf", "Hf", "Hf", "Hf", "Hf", "Hf", "Hf", "Hf", "Si", "Si", "Si", "Si", "Hf", "Hf", "Hf", "Hf", "Si", "Si", "Si", "Si", "Hf", "Hf", "Hf", "Hf", "Hf", "Hf", "Hf", "Hf"], "cartesian_positions_angstrom": [[-8.78, 8.14, -15.556], [-1.2, 6.542, -15.546], [-6.615, 11.157, -15.544], [-3.365, 3.517, -15.54], [-1.305, 1.781, -14.723], [-6.721, 6.464, -14.622], [0.845, 4.876, -14.644], [-4.58, 9.5, -14.597], [-2.564, 7.851, -13.941], [-12.329, 6.225, -13.932], [-10.106, 9.325, -13.869], [-4.699, 4.662, -13.728], [0.162, 7.896, -13.592], [-9.614, 6.479, -13.581], [-1.988, 4.812, -13.547], [-7.458, 9.478, -13.517], [0.762, 2.451, -12.497], [3.03, 5.514, -12.402], [-4.646, 7.065, -12.402], [-6.852, 4.056, -12.262], [-5.259, 10.226, -12.023], [0.297, 5.411, -12.026], [-2.015, 2.152, -11.82], [-7.491, 6.958, -11.711], [-11.458, 6.001, -11.552], [-1.841, 7.25, -11.462], [-10.825, 8.784, -10.13], [-4.397, 5.003, -10.007], [-6.64, 8.93, -9.906], [-8.703, 10.677, -9.85], [-8.623, 4.219, -9.542], [0.202, 4.511, -9.553], [-2.236, 3.493, -9.549], [-6.233, 3.118, -9.513], [-10.811, 7.683, -7.667], [-8.645, 12.264, -7.642], [-2.134, 1.624, -7.623], [-4.407, 6.143, -7.598], [-6.568, 7.638, -7.567], [-8.707, 6.107, -7.59], [0.109, 6.191, -7.512], [-2.119, 7.592, -7.516], [-8.672, 4.599, -5.42], [-4.336, 4.599, -5.42], [-8.672, 10.731, -5.42], [0.0, 4.599, -5.42], [-6.504, 9.198, -5.42], [-6.504, 3.066, -5.42], [-10.84, 9.198, -5.42], [-2.168, 3.066, -5.42], [-6.504, 7.665, -3.252], [-2.168, 7.665, -3.252], [-10.84, 7.665, -3.252], [-2.168, 1.533, -3.252], [-8.672, 6.132, -3.252], [-4.336, 6.132, -3.252], [0.0, 0.0, -3.252], [0.0, 6.132, -3.252], [-8.672, 4.599, -1.084], [-4.336, 4.599, -1.084], [-8.672, 10.731, -1.084], [0.0, 4.599, -1.084], [-6.504, 9.198, -1.084], [-6.504, 3.066, -1.084], [-10.84, 9.198, -1.084], [-2.168, 3.066, -1.084], [-6.504, 7.665, 1.084], [-2.168, 7.665, 1.084], [-10.84, 7.665, 1.084], [-2.168, 1.533, 1.084], [-8.672, 6.132, 1.084], [-4.336, 6.132, 1.084], [-13.008, 6.132, 1.084], [0.0, 6.132, 1.084], [-8.672, 4.599, 3.252], [-4.336, 4.599, 3.252], [-8.672, 10.731, 3.252], [0.0, 4.599, 3.252], [-6.504, 9.198, 3.252], [-6.504, 3.066, 3.252], [2.168, 3.066, 3.252], [-2.168, 3.066, 3.252], [-6.504, 7.665, 5.42], [-2.168, 7.665, 5.42], [-10.84, 7.665, 5.42], [-2.168, 1.533, 5.42], [-8.672, 6.132, 5.42], [-4.336, 6.132, 5.42], [-13.008, 6.132, 5.42], [0.0, 6.132, 5.42], [-6.415, 3.13, 7.483], [-4.26, 4.602, 7.498], [-6.598, 9.301, 7.542], [-8.654, 4.514, 7.519], [-2.1, 3.05, 7.604], [-8.772, 10.776, 7.595], [0.06, 4.555, 7.685], [-10.822, 9.041, 7.742], [-4.402, 6.433, 9.336], [-2.055, 7.683, 9.569], [-8.713, 6.016, 9.636], [-0.191, 0.173, 9.699], [-6.664, 7.74, 9.738], [-2.455, 1.689, 9.86], [-0.023, 5.92, 10.011], [-10.817, 7.552, 10.067], [-9.332, 10.579, 11.693], [-3.97, 5.644, 11.786], [-1.61, 8.932, 11.839], [-8.227, 4.535, 11.997], [-0.509, 3.072, 12.178], [1.407, 6.072, 12.326], [-6.111, 7.636, 12.373], [-8.866, 7.669, 12.597], [-3.288, 2.875, 12.762], [-1.259, 5.897, 12.796], [-6.636, 10.484, 12.882], [-3.831, 8.07, 13.815], [-0.618, 0.533, 13.875], [-6.01, 5.029, 13.827], [1.598, 3.584, 13.918], [-10.918, 6.818, 14.07], [-1.142, 8.258, 14.208], [-8.742, 9.801, 14.341], [-3.294, 5.185, 14.348], [-6.722, 8.12, 14.945], [0.891, 6.616, 14.968], [-8.858, 5.096, 14.946], [-1.291, 3.552, 15.041], [0.775, 1.84, 15.892], [-6.849, 3.35, 15.832], [2.926, 4.936, 15.897], [-4.683, 6.44, 15.869], [-4.143, 3.491, 16.223], [-9.553, 8.09, 16.257], [-1.967, 6.578, 16.233], [-7.365, 11.178, 16.196], [-1.422, 1.218, 17.285], [-6.854, 5.804, 17.242], [0.748, 4.27, 17.297], [-4.682, 8.867, 17.255], [-1.941, 4.112, 17.644], [-7.357, 8.719, 17.626], [0.235, 7.17, 17.643], [-9.53, 5.64, 17.596], [-11.565, 7.349, 18.482], [-3.992, 5.809, 18.462], [-9.406, 10.424, 18.498], [-1.82, 8.873, 18.454], [-0.613, 2.928, 19.369], [-6.038, 7.518, 19.309], [1.558, 5.995, 19.357], [-8.192, 4.446, 19.3], [-3.293, 2.774, 19.702], [-8.711, 7.334, 19.675], [-1.123, 5.833, 19.692], [-6.542, 10.424, 19.68], [-0.588, 0.494, 20.738], [-6.013, 5.077, 20.73], [1.567, 3.525, 20.761], [-3.844, 8.116, 20.699]]}}], "notes_on_the_results": {"notes": ["at electron barriers under 0.20 eV the Fermi level is inside r²SCAN's own conduction band, whose electrons may hold the barrier up", "the search could add or remove atoms at the chemical potentials given, as if from a reservoir, and the interface energy includes what that gained; had the two crystals been their only source, with pure elements left over, the same cells would give 1.53 J/m², or less if those elements reacted in turn", "the calculated gap is 0.2 to 0.4 eV narrower than the measured one"]}, "run_times": ["structure search with the learned potential PET-MAD, 2 runs (161 to 207 atoms): 1,005 to 1,173 s each on 16 vCPUs (AMD EPYC).", "r²SCAN relaxation in our DFT code (207 atoms): 204 s on 60 vCPUs (AMD EPYC).", "r²SCAN single point in our DFT code (207 atoms): 3,536 s on 60 vCPUs (Intel Xeon).", "r²SCAN relaxation in our DFT code (161 atoms): 260 s on 16 vCPUs (AMD EPYC).", "r²SCAN single point in our DFT code (161 atoms): 240 s on 60 vCPUs (Intel Xeon)."]}